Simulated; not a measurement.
{"formula": "La2Rh4Sb3", "space_group": "Cmce", "property": "Bader charges", "method": {"name": "r²SCAN, with Bader's analysis of the density", "program": "our DFT code", "known_error": "In our tests on over 100 crystals, our DFT code's and VASP's mean charges of an element differed by 0.01 e in the median, and by about 0.3 e at most, in perchlorates, where our DFT code's match a calculation with all the electrons."}, "notes": ["Sites are numbered by element in the order of the structure's list, and are given only where an element's atoms differ by 0.05 e or more.", "A Bader charge is not an oxidation state: in a salt it's usually smaller, and in an alloy it also counts how the atoms share the space.", "Our own script averages the atoms' charges, and gives any maximum of the density on a bond between two like atoms of a non-metal or metalloid to those atoms.", "Electrons between the atoms, as in an electride, count as an atom's unless the density has a maximum there.", "The values leave out spin–orbit coupling."], "values": {"mean_charges_e": {"La": 1.48, "Rh": -0.74, "Sb": 0.0}, "charges_of_unlike_sites_e": {"Sb1": -0.1, "Sb2": 0.06}, "mean_basin_volumes_Å3": {"La": 21.1, "Rh": 19.8, "Sb": 21.4}}, "structure": {"cell": {"a": 6.232, "b": 16.166, "c": 7.373}, "sites": [["La", "8f", 0, 0.1028, 0.4219], ["Rh", "8e", 0.25, 0.4266, 0.25], ["Rh", "8f", 0, 0.1723, 0.0147], ["Sb", "4a", 0, 0, 0], ["Sb", "8e", 0.25, 0.2611, 0.25]], "relaxed_in": "r²SCAN", "starting_structure": "a calculated one from the Alexandria database"}, "ground_state": {"method": "r²SCAN", "program": "our DFT code", "energy_above_hull_meV_per_atom": 44, "magnetic_order": "none"}, "run_times": {"this_property": ["Our DFT code, r²SCAN single point with Bader charges (18 atoms, 240 k-points): 18 s on 16 vCPUs (AMD EPYC)."]}}